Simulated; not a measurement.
{"formula": "V4MoSn", "space_group": "P4/mmm", "property": "Mössbauer parameters", "of": {"nucleus": "119Sn"}, "method": {"name": "r²SCAN", "program": "dft", "known_error": "In our tests its isomer shifts missed 27 measured ones by 0.12 mm/s on average, and its splittings were typically a quarter off, and too large for tin(II)."}, "notes": ["The parameters are for atoms at rest. Velocities are for the γ ray of 23.87 keV. The splitting has the sign of eQVzz, for the excited level's tabulated quadrupole moment Q of −132 mb (Stone, IAEA, INDC(NDS)-0833, 2021).", "The hyperfine field rests on the calculated magnetic order, leaves out its orbital and dipolar parts, and isn't given as a value. At Sb in Pd₂MnSb it was 15% too large (Phys. Rev. C 13, OSTI 7362589).", "The isomer shift is against CaSnO₃ or SnO₂, from the density at the nucleus by a straight line that is fitted to the measured shifts of 27 sites. How well it ranks similar crystals hasn't been tested.", "Spin–orbit coupling is left out, which can move the gradients at and beside Sn. In our tests it moved some heavy elements' by next to nothing, and Bi's in Bi₂Se₃ by over half.", "The gradients are those of the magnetic state, whose order, uneven filling of the orbitals or slight distortion can give a site a gradient or an asymmetry that the structure's symmetry forbids.", "The remaining notes are on the crystal's structure and ground state.", "r²SCAN can give a metal moments that are too large, or that the real one lacks, and can choose the wrong order.", "r²SCAN's large moments on V made several metals' volumes over 5% too large in our tests."], "values": {"sites": {"Sn": {"isomer_shift_mm_per_s": 1.58, "quadrupole_splitting_mm_per_s": 0.87, "Vzz_1e21_V_per_m2": -10.5, "asymmetry": 0, "Vzz_axis": "along c (towards a neighbouring V)", "contact_hyperfine_field_T": null}}}, "structure": {"cell": {"a": 3.152, "c": 9.176}, "sites": [["V", "2g", 0, 0, 0.3106], ["V", "2h", 0.5, 0.5, 0.1635], ["Mo", "1a", 0, 0, 0], ["Sn", "1d", 0.5, 0.5, 0.5]], "relaxed_in": "r²SCAN", "starting_structure": "a calculated one from the Open Quantum Materials Database"}, "ground_state": {"method": "r²SCAN", "program": "dft", "energy_above_hull_meV_per_atom": 90, "magnetic_order": "antiferromagnetic"}, "notes_on_the_results": {"notes": ["At Sn the calculation gives a contact hyperfine field of zero.", "By Löwdin's projections, Sn's valence shell holds 1.37 s and 3.15 p electrons, of which the p orbital along the axis of Vzz holds 1.18 electrons, and the two across it 0.98 each on average. These counts move charge from anions to cations, so they compare only between sites with like neighbours, and to about 0.03 electron. In our tests an imbalance of under 0.2 electron followed the gradient poorly. In a few test crystals an s electron was worth about +3.6 mm/s of shift, and a p electron −0.4."]}, "run_times": {"this_property": ["r²SCAN single point with electric field gradients, 2 runs (12 atoms, spin-polarised): 20 s (486 k-points) and 27 s (980 k-points) on 16 vCPUs (AMD EPYC).", "r²SCAN single point (12 atoms, 486 k-points, spin-polarised): 22 s on 16 vCPUs (AMD EPYC).", "Together these used 18 vCPU-minutes."]}}